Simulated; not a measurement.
{"formula": "BaAgAu2Zn2", "space_group": "P-3m1", "property": "relaxed structure and formation energy", "method": {"name": "r²SCAN", "program": "dft", "known_error": "On alloys and other crystals with few anions or none in our tests, it missed measured formation enthalpies by 0.05 eV per atom and volumes by 1.5% on average. Its competing phases and elements may have used any of our builds. Put on one zero, their energies agreed within 0.13 meV per atom in nine of ten, but about one magnetic run in fifty ended in another state."}, "notes": ["A learned potential took the relaxation's first steps, and DFT finished it. No distortion of lower symmetry was looked for, except any that an order of spins or orbitals brings, so the crystal may be unstable against one.", "The values with spin–orbit coupling rest on a further run, with no atom moved. All the others leave it out.", "The hull is built from a list of measured and predicted phases of these elements, in the same method. Most of those were relaxed by a learned potential and then loosely by DFT, which in a few left the potential's cell as it was.", "In our tests the cohesive energies of 22 transition metals missed by 0.4 eV per atom on average, and a compound carries its elements' errors in proportion.", "The states at the Fermi level are averaged over about 0.1 eV.", "The formation energy is relative to bcc Ba, fcc Ag, fcc Au and hcp Zn.", "Our list of phases has no other structure of this formula, so none was compared."], "values": {"formation_energy_eV_per_atom": -0.444, "energy_above_hull_meV_per_atom": 21, "cohesive_energy_eV_per_atom": 2.89, "band_gap_eV": 0.0, "states_at_fermi_level_per_eV_per_atom": 0.29, "unenhanced_sommerfeld_coefficient_mJ_per_K2_per_mol_of_atoms": 0.68, "density_g_per_cm3": 9.65, "volume_Å3_per_atom": 22.09, "magnetic_order": "none", "formation_energy_with_spin_orbit_eV_per_atom": -0.451, "band_gap_with_spin_orbit_eV": 0.0, "states_at_fermi_level_with_spin_orbit_per_eV_per_atom": 0.27, "dimensions_of_bonding": 3, "is_polar": false, "nearest_neighbours_Å": {"Au–Zn": 2.62, "Ag–Zn": 2.87, "Ba–Au": 3.45}, "neighbours": {"Ba": "6 Au at 3.45 Å, 6 Zn at 3.64 Å and 2 Ag at 3.75 Å", "Ag": "6 Zn at 2.87 Å, 6 Au at 3.00 Å and 2 Ba at 3.75 Å", "Au": "4 Zn (3 at 2.62 and 1 at 2.69 Å), 3 Ag at 3.00 Å and 3 Ba at 3.45 Å", "Zn": "4 Au (3 at 2.62 and 1 at 2.69 Å), 3 Ag at 2.87 Å, 3 Zn at 3.55 Å and 3 Ba at 3.64 Å"}, "shortest_distances_of_other_pairs_Å": {"Au–Au": 3.96}, "lowest_mixture_of_other_formulas": [{"formula": "BaAu2Zn3", "space_group": "Cmcm", "share_of_atoms": 0.429, "formation_energy_eV_per_atom": -0.493, "structure_is_from": "our own calculations"}, {"formula": "Ba2Au5Zn5", "space_group": "Amm2", "share_of_atoms": 0.286, "formation_energy_eV_per_atom": -0.537, "structure_is_by_analogy": true}, {"formula": "Ba2AgAu3", "space_group": "Fmmm", "share_of_atoms": 0.143, "formation_energy_eV_per_atom": -0.703, "structure_is_from": "Alexandria"}, {"formula": "Ag", "share_of_atoms": 0.143}], "energy_above_that_mixture_meV_per_atom": 21}, "structure": {"cell": {"a": 4.518, "c": 7.496}, "sites": [["Ba", "1a", 0, 0, 0], ["Ag", "1b", 0, 0, 0.5], ["Au", "2d", "1/3", "2/3", 0.3016], ["Zn", "2d", "1/3", "2/3", 0.6607]], "relaxed_in": "r²SCAN", "before_relaxation": {"source": "a calculated one from the Alexandria database", "space_group": "P-3m1", "cell": {"a": 4.596, "c": 7.469}, "sites": [["Ba", "1a", 0, 0, 0], ["Ag", "1b", 0, 0, 0.5], ["Au", "2d", "1/3", "2/3", 0.2986], ["Zn", "2d", "1/3", "2/3", 0.6648]]}}, "notes_on_the_results": {"notes": ["No lower state came from starting with parallel spins."]}, "run_times": {"relaxation_and_ground_state": ["The learned potential PET-MAD, first guess at the structure, which DFT may not use (6 atoms): 8 s on 4 vCPUs (Intel Xeon).", "r²SCAN single point, 5 runs (6 atoms): from 7 s (288 k-points, light settings) to 16 s (75 k-points, spin-polarised) on 4 vCPUs, summing to 59 s.", "r²SCAN relaxation (6 atoms, 375 k-points, 5 steps): 17 s on 4 vCPUs (Intel Xeon).", "r²SCAN relaxation (6 atoms, 847 k-points, 4 steps): 10 s on 16 vCPUs (AMD EPYC).", "r²SCAN single point with band energies (6 atoms, 450 k-points, bands at 202 k-points): 23 s on 4 vCPUs (AMD EPYC).", "r²SCAN single point with density of states (6 atoms, 196 k-points, 1,568-point k-mesh for the density of states): 14 s on 4 vCPUs (AMD EPYC).", "r²SCAN+SOC single point with density of states (6 atoms, 196 k-points, 1,568-point k-mesh for the density of states): 19 s on 16 vCPUs (AMD EPYC).", "Together these used 16 vCPU-minutes."]}}